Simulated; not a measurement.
{"material": "amorphous Nb₀.₇Ta₀.₃O₂.₅ on monolayer WS₂", "family": "amorphous insulators on monolayer channels", "design": {"channel": "WS2", "host": "Nb", "guest": "Ta", "share": 0.3, "nitrogen": 0}, "what": "one periodic stack of amorphous Nb₀.₇Ta₀.₃O₂.₅ and monolayer WS₂, with two interfaces", "formula": "Nb21Ta9W12H8O79S24", "method": "A stack is periodic, with one perfect trigonal prismatic sheet of 12 formula units between the two faces of a film of the insulator. The film was melted and quenched alone by the learned potential PET-MAD, with every mass set to 25 u, and four hydrogens on each face, which extra anions balance (two H₂O in an oxide). Restraints kept it within 21 Å, the anions apart, and each hydrogen on an anion near its face. That potential, with D3's dispersion, laid the sheet on the film and set the stack's height. Then r²SCAN+rVV10 relaxed its atoms for up to about eight steps at Γ, and r²SCAN at one other k-point lined up the sheet and the film's middle by the potentials at their atoms. The insulator's edges are medians over 6 cells of the glass alone, which PET-MAD quenched and r²SCAN relaxed. They are from PBE0 with 1/ε∞ of exact exchange, in one snapshot of PET-MAD's zero-point and 300 K vibrations. The sheet is cut from the 2H crystal, as r²SCAN+rVV10 relaxes that. Its edges are the free sheet's in HSE06, each moved as spin–orbit coupling moves r²SCAN's. The code is our DFT code, but for the crystal, the spin–orbit shifts and the glass's ε∞, which are VASP's.", "check_against_measurements": {"summary": "This method failed its check, against 20 barriers for holes by photoemission on MoS₂ and WS₂ of one or more layers. A change of insulator was 1.31 eV off (root mean square), where 0.5 was allowed and predicting no change gives 1.28. The values were 1.0 eV off, and the worst, one each of TiO₂ and ZnO, 2.5 eV. Three changes of channel on silica were 0.95 eV off, against 0.57. Six conduction edges by internal photoemission were from 0.4 eV too low to 1.4 eV too high. These figures are from before hydrogen was tethered to the anions in the melt. The channel's gap, which the barrier for electrons subtracts, is unchecked, as are the density, the permittivity and the bonds.", "properties": {}}, "caveats": ["The barriers rest on the dipoles of the film's faces, which the potential and the assumed amount of hydrogen set, and the standard errors leave that out. The potential feels no long-range field, and nothing keeps a film unpolarised. So a stack's barriers are for the film's middle, between faces whose own can differ by 2 eV. An insulator that is grown on a sheet may meet it quite differently, and its screening of the sheet's gap isn't included.", "A stack has a gap if r²SCAN gives it over 0.3 eV at its one k-point. The others are averaged in, and the mean is unsound if they are the majority.", "By our own rule, a cell is partly crystallised if its cations' strongest Bragg peak is over half a perfect crystal's. Glassy ones have 0.15 to 0.4 of it, and some lie between.", "The hybrid's gaps of these glasses can miss those of real films by about 2 eV either way. Silica's is 9.9 eV against a measured 8.9 (Afanas'ev and Stesmans, 2000).", "The quick quench leaves defects in some films, such as molecules of water, or silicon with under four anions."], "this_stack": {"electron_barrier_ev": -0.081, "hole_barrier_ev": 3.242, "r2scan_gap_at_one_k_point_ev": 1.398}, "mean_of_all_stacks": {"electron_barrier_ev": 0.046, "hole_barrier_ev": 3.114, "percent_with_a_gap": 100.0}, "partly_crystallised": false, "strongest_bragg_peak_of_the_cations": 0.371, "closest_pair_across_without_hydrogen": {"atoms": "S–O", "angstrom": 2.87}, "hydrogens_on_no_anion": 0, "oxygens_with_two_or_more_hydrogens": 3, "quench_ps": 14.4, "structure_from_learned_potential": {"lattice_angstrom": [[10.97, 0.0, 0.0], [-5.485, 9.5, 0.0], [0.0, 0.0, 24.683]], "sites_fractional": [["W", 0.1431, 0.6481, 0.0591], ["S", 0.8106, 0.3159, 0.9948], ["S", 0.8113, 0.3165, 0.1204], ["W", 0.3106, 0.9826, 0.0587], ["S", 0.9783, 0.6493, 0.9949], ["S", 0.9764, 0.649, 0.122], ["W", 0.1434, 0.1479, 0.057], ["S", 0.8102, 0.8148, 0.995], ["S", 0.8109, 0.816, 0.1218], ["W", 0.3105, 0.482, 0.0583], ["S", 0.9771, 0.1489, 0.994], ["S", 0.9785, 0.1495, 0.121], ["W", 0.4778, 0.816, 0.0595], ["S", 0.1456, 0.4837, 0.9949], ["S", 0.1443, 0.4812, 0.1217], ["W", 0.4771, 0.3152, 0.0577], ["S", 0.1448, 0.9812, 0.9943], ["S", 0.144, 0.9834, 0.1215], ["W", 0.6443, 0.6492, 0.0587], ["S", 0.3116, 0.3169, 0.9941], ["S", 0.3088, 0.313, 0.12], ["W", 0.8117, 0.9827, 0.058], ["S", 0.4777, 0.6504, 0.9962], ["S", 0.4772, 0.6484, 0.1221], ["W", 0.644, 0.1485, 0.058], ["S", 0.31, 0.8151, 0.9968], ["S", 0.3104, 0.8157, 0.1224], ["W", 0.8109, 0.4835, 0.0581], ["S", 0.4773, 0.1483, 0.9948], ["S", 0.4785, 0.1501, 0.1215], ["W", 0.9778, 0.8157, 0.0583], ["S", 0.6436, 0.4831, 0.9948], ["S", 0.643, 0.4816, 0.1214], ["W", 0.9784, 0.3157, 0.0577], ["S", 0.6431, 0.9811, 0.9952], ["S", 0.6462, 0.9837, 0.1215], ["O", 0.9721, 0.5922, 0.6326], ["Nb", 0.0111, 0.0801, 0.3242], ["Nb", 0.0722, 0.5928, 0.5683], ["O", 0.2725, 0.9469, 0.4573], ["O", 0.5337, 0.0722, 0.4278], ["O", 0.022, 0.2279, 0.2765], ["O", 0.6392, 0.2451, 0.5157], ["O", 0.3963, 0.534, 0.7711], ["Ta", 0.6881, 0.0125, 0.6318], ["O", 0.4705, 0.5847, 0.8832], ["O", 0.8057, 0.2069, 0.4419], ["O", 0.9129, 0.9275, 0.2708], ["O", 0.9949, 0.1009, 0.7003], ["Nb", 0.2295, 0.9732, 0.5931], ["O", 0.9258, 0.4039, 0.5514], ["O", 0.2632, 0.2334, 0.7299], ["Nb", 0.1991, 0.475, 0.764], ["O", 0.1216, 0.304, 0.7994], ["O", 0.5429, 0.3768, 0.3121], ["O", 0.0718, 0.2106, 0.3912], ["O", 0.3773, 0.2108, 0.626], ["O", 0.5734, 0.9889, 0.6968], ["Nb", 0.3061, 0.3268, 0.6675], ["O", 0.4578, 0.3196, 0.5189], ["O", 0.6067, 0.1526, 0.6217], ["Nb", 0.0561, 0.1135, 0.7728], ["O", 0.7364, 0.9019, 0.6987], ["O", 0.2273, 0.669, 0.2958], ["Nb", 0.912, 0.8957, 0.6804], ["O", 0.5233, 0.9023, 0.3523], ["O", 0.9337, 0.7785, 0.4622], ["O", 0.1021, 0.7126, 0.3864], ["O", 0.7447, 0.4112, 0.7037], ["Ta", 0.8853, 0.2763, 0.2941], ["O", 0.0878, 0.9864, 0.632], ["Ta", 0.8125, 0.2256, 0.5171], ["Nb", 0.4966, 0.5209, 0.2797], ["Ta", 0.4223, 0.818, 0.2906], ["O", 0.7032, 0.2304, 0.3403], ["O", 0.3433, 0.0256, 0.7658], ["Nb", 0.8524, 0.7517, 0.3039], ["Ta", 0.6725, 0.3795, 0.3592], ["O", 0.9904, 0.413, 0.3536], ["O", 0.1036, 0.6227, 0.4901], ["O", 0.648, 0.8002, 0.806], ["O", 0.8385, 0.5536, 0.3488], ["O", 0.8203, 0.0893, 0.34], ["O", 0.1379, 0.0499, 0.5338], ["Nb", 0.4707, 0.4914, 0.4996], ["O", 0.1823, 0.7701, 0.7486], ["Nb", 0.825, 0.3022, 0.7207], ["O", 0.8707, 0.0388, 0.7965], ["O", 0.4724, 0.5136, 0.6585], ["Nb", 0.4004, 0.6365, 0.6373], ["O", 0.7515, 0.1763, 0.2356], ["O", 0.3093, 0.9256, 0.6492], ["O", 0.6628, 0.449, 0.6032], ["O", 0.1301, 0.0439, 0.8282], ["Ta", 0.4454, 0.1502, 0.4682], ["Ta", 0.546, 0.2557, 0.5861], ["O", 0.3619, 0.7118, 0.6956], ["Nb", 0.8026, 0.5832, 0.654], ["O", 0.0108, 0.7381, 0.2844], ["O", 0.1741, 0.2711, 0.6063], ["O", 0.0034, 0.4329, 0.7419], ["O", 0.9331, 0.9019, 0.3708], ["Ta", 0.0382, 0.5867, 0.3203], ["O", 0.8433, 0.7505, 0.6193], ["O", 0.6449, 0.6453, 0.474], ["O", 0.7047, 0.6325, 0.2603], ["Nb", 0.6833, 0.0512, 0.3954], ["O", 0.2406, 0.6048, 0.8176], ["O", 0.8348, 0.1998, 0.6621], ["O", 0.4902, 0.6978, 0.2763], ["Nb", 0.1089, 0.7785, 0.4556], ["O", 0.344, 0.44, 0.3341], ["Nb", 0.0381, 0.111, 0.5731], ["Nb", 0.2631, 0.2977, 0.3865], ["O", 0.9396, 0.4534, 0.26], ["O", 0.2244, 0.8592, 0.8648], ["O", 0.8587, 0.995, 0.6105], ["O", 0.3275, 0.1883, 0.4224], ["O", 0.9437, 0.7216, 0.8135], ["O", 0.4261, 0.8088, 0.8861], ["O", 0.2944, 0.9282, 0.2978], ["Nb", 0.1652, 0.8973, 0.8047], ["O", 0.548, 0.8133, 0.6146], ["O", 0.7033, 0.0571, 0.5542], ["O", 0.1266, 0.7978, 0.5579], ["Nb", 0.3638, 0.8946, 0.7248], ["Nb", 0.4531, 0.6722, 0.8282], ["O", 0.199, 0.1425, 0.3236], ["O", 0.3332, 0.4364, 0.4459], ["O", 0.724, 0.923, 0.434], ["Ta", 0.7803, 0.7858, 0.4268], ["O", 0.3942, 0.0715, 0.5434], ["O", 0.9675, 0.1852, 0.5217], ["O", 0.7316, 0.1644, 0.7735], ["O", 0.4775, 0.8753, 0.7845], ["O", 0.8233, 0.6956, 0.7155], ["O", 0.4162, 0.4397, 0.2209], ["O", 0.2293, 0.6034, 0.5946], ["O", 0.5931, 0.3436, 0.4262], ["O", 0.2247, 0.4452, 0.6831], ["O", 0.0364, 0.9248, 0.7391], ["O", 0.5045, 0.9453, 0.2342], ["O", 0.6962, 0.6837, 0.3644], ["Nb", 0.678, 0.959, 0.7645], ["O", 0.4205, 0.5551, 0.5558], ["H", 0.7637, 0.2225, 0.2008], ["H", 0.192, 0.8747, 0.2925], ["H", 0.599, 0.0329, 0.2323], ["H", 0.3238, 0.0268, 0.2955], ["H", 0.3504, 0.8324, 0.8765], ["H", 0.8859, 0.7342, 0.8398], ["H", 0.893, 0.7055, 0.7783], ["H", 0.4004, 0.7651, 0.9213]]}, "structure_after_r2scan": {"lattice_angstrom": [[10.97, 0.0, 0.0], [-5.485, 9.5, 0.0], [0.0, 0.0, 24.683]], "sites_fractional": [["W", 0.1199, 0.6627, 0.062], ["S", 0.7869, 0.3301, 0.9978], ["S", 0.7872, 0.3311, 0.1237], ["W", 0.2868, 0.9967, 0.062], ["S", 0.9545, 0.6638, 0.9978], ["S", 0.953, 0.6631, 0.1254], ["W", 0.1199, 0.1627, 0.061], ["S", 0.7869, 0.8291, 0.9978], ["S", 0.7872, 0.8303, 0.1252], ["W", 0.286, 0.4957, 0.0619], ["S", 0.9537, 0.1632, 0.9973], ["S", 0.9538, 0.1629, 0.1249], ["W", 0.4537, 0.8302, 0.0623], ["S", 0.1207, 0.497, 0.9979], ["S", 0.1196, 0.4956, 0.1255], ["W", 0.4534, 0.3301, 0.0614], ["S", 0.1206, 0.9958, 0.9979], ["S", 0.1198, 0.9968, 0.1253], ["W", 0.6206, 0.6631, 0.0618], ["S", 0.2869, 0.3302, 0.9976], ["S", 0.285, 0.3277, 0.1246], ["W", 0.7876, 0.9966, 0.0611], ["S", 0.4532, 0.6629, 0.9992], ["S", 0.4534, 0.6627, 0.1256], ["W", 0.6198, 0.163, 0.0612], ["S", 0.2866, 0.8298, 0.9988], ["S", 0.2864, 0.8296, 0.1258], ["W", 0.7869, 0.4978, 0.0611], ["S", 0.4528, 0.1628, 0.998], ["S", 0.454, 0.1638, 0.1253], ["W", 0.9537, 0.8297, 0.0616], ["S", 0.6199, 0.4969, 0.9977], ["S", 0.6207, 0.4964, 0.1249], ["W", 0.9542, 0.3297, 0.0612], ["S", 0.62, 0.9962, 0.9979], ["S", 0.6224, 0.9975, 0.1245], ["O", 0.9893, 0.5852, 0.6285], ["Nb", 0.0231, 0.1031, 0.315], ["Nb", 0.0786, 0.5818, 0.5627], ["O", 0.2882, 0.9469, 0.4564], ["O", 0.5537, 0.1033, 0.4228], ["O", 0.0347, 0.2582, 0.2739], ["O", 0.6558, 0.2433, 0.5182], ["O", 0.3857, 0.5319, 0.7709], ["Ta", 0.7002, 0.0007, 0.6307], ["O", 0.4966, 0.5759, 0.882], ["O", 0.8216, 0.2161, 0.4411], ["O", 0.9297, 0.9504, 0.2621], ["O", 0.0384, 0.1028, 0.693], ["Nb", 0.2535, 0.9736, 0.5949], ["O", 0.9449, 0.3808, 0.5558], ["O", 0.2759, 0.2168, 0.7353], ["Nb", 0.1853, 0.4522, 0.7817], ["O", 0.1357, 0.2776, 0.8097], ["O", 0.5603, 0.4016, 0.3195], ["O", 0.0857, 0.2195, 0.3858], ["O", 0.3717, 0.1723, 0.623], ["O", 0.5718, 0.9524, 0.6933], ["Nb", 0.2485, 0.2925, 0.6729], ["O", 0.4564, 0.2975, 0.5205], ["O", 0.6193, 0.1426, 0.6235], ["Nb", 0.0805, 0.0997, 0.7706], ["O", 0.7548, 0.8923, 0.6954], ["O", 0.2352, 0.6868, 0.3037], ["Nb", 0.9217, 0.8808, 0.6745], ["O", 0.535, 0.9166, 0.3531], ["O", 0.9494, 0.8184, 0.4585], ["O", 0.1087, 0.7235, 0.397], ["O", 0.766, 0.4004, 0.7022], ["Ta", 0.8967, 0.3062, 0.2943], ["O", 0.0901, 0.9639, 0.6237], ["Ta", 0.8225, 0.2168, 0.517], ["Nb", 0.5137, 0.5424, 0.2805], ["Ta", 0.4288, 0.8331, 0.2926], ["O", 0.7221, 0.2573, 0.3446], ["O", 0.3287, 0.9792, 0.7564], ["Nb", 0.8656, 0.7775, 0.2985], ["Ta", 0.6855, 0.4024, 0.3677], ["O", 0.0046, 0.4299, 0.3571], ["O", 0.0352, 0.5978, 0.4893], ["O", 0.6607, 0.7956, 0.8068], ["O", 0.8478, 0.5741, 0.358], ["O", 0.8322, 0.1078, 0.3353], ["O", 0.1541, 0.0307, 0.5273], ["Nb", 0.5018, 0.4779, 0.4889], ["O", 0.1849, 0.7145, 0.7509], ["Nb", 0.8222, 0.2777, 0.7285], ["O", 0.8863, 0.0402, 0.7826], ["O", 0.4178, 0.4691, 0.6495], ["Nb", 0.4142, 0.625, 0.6182], ["O", 0.7553, 0.2031, 0.2384], ["O", 0.3063, 0.8916, 0.6467], ["O", 0.6621, 0.4349, 0.6061], ["O", 0.1205, 0.0014, 0.8241], ["Ta", 0.442, 0.141, 0.4684], ["Ta", 0.5517, 0.2404, 0.5866], ["O", 0.3532, 0.6803, 0.677], ["Nb", 0.8137, 0.5658, 0.6522], ["O", 0.0253, 0.76, 0.2917], ["O", 0.1663, 0.2517, 0.5988], ["O", 0.9866, 0.3989, 0.7633], ["O", 0.9388, 0.9233, 0.3627], ["Ta", 0.0504, 0.6099, 0.3313], ["O", 0.8557, 0.7343, 0.6156], ["O", 0.6631, 0.6519, 0.463], ["O", 0.7189, 0.6457, 0.2568], ["Nb", 0.6993, 0.0735, 0.3909], ["O", 0.2423, 0.5754, 0.838], ["O", 0.8393, 0.1744, 0.6722], ["O", 0.4933, 0.7105, 0.2756], ["Nb", 0.1074, 0.795, 0.4667], ["O", 0.3543, 0.4523, 0.3336], ["Nb", 0.0443, 0.0886, 0.5635], ["Nb", 0.2762, 0.2994, 0.3802], ["O", 0.9439, 0.483, 0.2667], ["O", 0.2342, 0.8349, 0.8595], ["O", 0.8724, 0.9865, 0.6081], ["O", 0.3419, 0.1884, 0.4171], ["O", 0.9422, 0.6893, 0.8068], ["O", 0.4481, 0.8073, 0.8868], ["O", 0.3088, 0.9498, 0.3032], ["Nb", 0.165, 0.8582, 0.7998], ["O", 0.5748, 0.8018, 0.6089], ["O", 0.713, 0.0481, 0.5541], ["O", 0.1564, 0.7931, 0.5495], ["Nb", 0.3596, 0.8438, 0.7205], ["Nb", 0.4621, 0.6614, 0.8313], ["O", 0.2109, 0.1574, 0.3157], ["O", 0.3523, 0.431, 0.4435], ["O", 0.7296, 0.9378, 0.4302], ["Ta", 0.7879, 0.8048, 0.4197], ["O", 0.4131, 0.0546, 0.5425], ["O", 0.9663, 0.1556, 0.5134], ["O", 0.7041, 0.1317, 0.7752], ["O", 0.4732, 0.8398, 0.7794], ["O", 0.8223, 0.6765, 0.7114], ["O", 0.4343, 0.4506, 0.2236], ["O", 0.2486, 0.5914, 0.574], ["O", 0.6054, 0.3844, 0.4352], ["O", 0.1746, 0.3943, 0.6992], ["O", 0.0423, 0.902, 0.7323], ["O", 0.5098, 0.9643, 0.2375], ["O", 0.7031, 0.7087, 0.3552], ["Nb", 0.6861, 0.9425, 0.7613], ["O", 0.467, 0.556, 0.5456], ["H", 0.7548, 0.2543, 0.2062], ["H", 0.2059, 0.897, 0.2993], ["H", 0.6052, 0.0504, 0.2353], ["H", 0.3402, 0.045, 0.2913], ["H", 0.3658, 0.8214, 0.8785], ["H", 0.8864, 0.6941, 0.8361], ["H", 0.8895, 0.6805, 0.7726], ["H", 0.4382, 0.7747, 0.924]]}, "definitions": "The barrier for holes is the channel's valence edge less the insulator's, and that for electrons is the insulator's conduction edge less the channel's. By our own rule, the glass's valence edge passes over one filled level for every 20 anions, which in oxides usually puts it 0.2 to 0.7 eV under the highest, and with nitrogen can put it further. Its conduction edge passes over up to as many empty levels that are spread over fewer than ten atoms.", "run_times": ["r²SCAN and HSE06 on the channel in our DFT code, 2 runs (3 to 12 atoms): 22 to 28 s each on 16 vCPUs (AMD EPYC, Intel Xeon).", "melt, quench and vibrations of the glass with PET-MAD, 6 runs (105 atoms): 2,056 to 2,418 s each on 4 vCPUs (AMD EPYC).", "r²SCAN relaxation of the glass in our DFT code, 6 runs (105 atoms): 276 to 615 s each on 16 vCPUs (AMD EPYC, Intel Xeon).", "levels of the glass in our DFT code, once with HSE06 and twice with dielectric-dependent PBE0, 6 runs (105 atoms): 325 to 649 s each on 16 vCPUs (AMD EPYC, Intel Xeon).", "melt and quench of the film with PET-MAD, 16 runs (117 atoms): 843 to 2,628 s each on 4 vCPUs (AMD EPYC, Intel Xeon).", "relaxation of the sheet on the film with PET-MAD and D3, 16 runs (153 atoms): 377 to 620 s each on 4 vCPUs (AMD EPYC).", "r²SCAN+rVV10 relaxation of the stack in our DFT code, 16 runs (153 atoms): 57 to 118 s each on 16 vCPUs (AMD EPYC)."]}